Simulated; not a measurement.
{"formula": "Nb2MoTe4Se2", "space_group": "R3m", "property": "magnetic ground state among collinear orders", "method": {"name": "r²SCAN+rVV10", "program": "dft", "known_error": "On metals with no moment on V to Ni or in an f shell in our tests, it told rightly whether a magnet has a net moment or is an antiferromagnet in 4 of 7, gave moments to 7 of 18 that have no magnetic order, and made weak magnets' moments several times too large. Its competing phases and elements may have used any of our builds. Put on one zero, their energies agreed within 0.13 meV per atom in nine of ten, but about one magnetic run in fifty ended in another state."}, "notes": ["The moments are spins alone, and a site's is that within a sphere whose radius is about 0.4 of its atom's shortest bond.", "A label such as Nb2 counts that element's sites, in the structure's order.", "The values with spin–orbit coupling rest on a further run, with no atom moved and the spins started along c. All the others leave it out.", "The polarisation is averaged over about 0.1 eV.", "r²SCAN+rVV10 can give a metal moments that are too large, or that the real one lacks, and can choose the wrong order."], "caution": "Some of these results are doubtful; see the notes after them.", "values": {"magnetic_order": "ferrimagnetic", "kind_of_order_is_decided_in_this_method": false, "net_moment_μB_per_formula_unit": 0.01, "magnetisation_T": 0.001, "site_moments_μB": {"Nb2": -0.54, "Nb1": 0.55}, "spin_polarisation_at_fermi_level_percent": 0, "with_spin_orbit": {"sizes_of_spin_moments_μB": {"Nb": 0.43}}, "without_it_on_the_same_k_points": {"sizes_of_spin_moments_μB": {"Nb": 0.43}}, "list_of_orders_from_another_structure_or_filling": [{"order": "the ground state's order (spins opposed in none of the Nb2–Nb2 pairs at 3.55 Å, none of the Nb1–Nb1 pairs at 3.55 Å, all of the Nb1–Nb2 pairs at 7.51 Å and all at 13.68 Å)", "energy_meV_per_magnetic_atom": -1.4}, {"order": "spins opposed in none of the Nb2–Nb2 pairs at 3.55 Å, none of the Nb1–Nb1 pairs at 3.55 Å, all of the Nb1–Nb2 pairs at 7.51 Å and none at 13.68 Å", "energy_meV_per_magnetic_atom": -1.2}, {"order": "spins opposed in none of the Nb2–Nb2 pairs at 3.55 Å, 1/3 of the Nb1–Nb1 pairs at 3.55 Å, half of the Nb1–Nb2 pairs at 7.51 Å and half at 13.68 Å (0.2 to 0.5 μB on Nb)", "energy_meV_per_magnetic_atom": -0.9}, {"order": "parallel spins", "energy_meV_per_magnetic_atom": 0}]}, "structure": {"cell": {"a": 3.551, "c": 62.033}, "sites": [["Nb", "3a", 0, 0, 0], ["Nb", "3a", 0, 0, 0.4494], ["Mo", "3a", 0, 0, 0.2243], ["Te", "3a", 0, 0, 0.0857], ["Te", "3a", 0, 0, 0.1464], ["Te", "3a", 0, 0, 0.303], ["Te", "3a", 0, 0, 0.3637], ["Se", "3a", 0, 0, 0.8655], ["Se", "3a", 0, 0, 0.9165]], "relaxed_in": "r²SCAN+rVV10", "starting_structure": "a calculated one from the Alexandria database"}, "ground_state": {"method": "r²SCAN+rVV10", "program": "dft", "energy_above_hull_meV_per_atom": 85}, "notes_on_the_results": {"notes": ["By their coarse meshes of k-points, the list's energies can be several meV off.", "The runs in the list of orders had another structure, spin state or filling of the orbitals than the ground state, so their energies don't measure the coupling of its spins.", "The crystal's relaxation began in space group P3m1 with 9 atoms in the primitive cell, and didn't keep that symmetry.", "The magnetic order is undecided, since the lowest states are too close to rank with confidence. One of them has a net moment of 0.9 μB per formula unit, and the values are for another. Its opposed Nb moments are equal, as in an antiferromagnet, and it counts as ferrimagnetic only because no symmetry relates their sites. Spins are parallel out to 7.10 Å, and opposed in all of the Nb1–Nb2 pairs at 7.49 Å and in all at 8.29 Å.", "This is the lowest state found from 26 collinear starts. The list's distances and energies, per Nb, are from rougher runs with fewer k-points, on one structure from earlier in the search, far from the final one. With the two compared states relaxed and with the full k-points, this state lies 1.7 meV per Nb below parallel spins. The list leaves out further states, from −0.3 up.", "Parallel spins gain 50 meV per Nb by a distortion that changes the crystal's symmetry, to which an opposed order led, and the comparison allows for that."]}}